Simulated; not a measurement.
{"formula": "Co2CuGe", "space_group": "I4/mmm", "property": "magnetic ground state among collinear orders", "method": {"name": "r²SCAN", "program": "dft", "known_error": "On metals of V to Ni other than oxides and halides in our tests, it told rightly whether a magnet has a net moment or is an antiferromagnet in 82 of 96, made strong magnets' net moments 14% too large on average, and gave moments to 13 of 22 that have no magnetic order. Its competing phases and elements may have used any of our builds. Put on one zero, their energies agreed within 0.13 meV per atom in nine of ten, but about one magnetic run in fifty ended in another state."}, "notes": ["The moments are spins alone, and a site's is that within a sphere whose radius is about 0.4 of its atom's shortest bond.", "r²SCAN puts the magnetic metals Cr, Fe and Co too low in energy beside many of their compounds, so one that has been made can seem unstable, most of all where that element is among its competing phases.", "Plain r²SCAN's moments in the antiferromagnetic metals that we tested were about right where the measured ones are large, but 1 to 2 μB too high where those are about 2 μB or less. Plain r²SCAN also gives moments, small or large, to many metals that have no magnetic order."], "caution": "Some of these results are doubtful; see the notes after them.", "values": {"magnetic_order": "antiferromagnetic", "kind_of_order_is_decided_in_this_method": true, "net_moment_μB_per_formula_unit": 0.0, "site_moments_μB": {"Co": [1.17, -1.17]}, "list_of_orders": [{"order": "the ground state's order (spins opposed in 2/3 of the Co–Co pairs at 2.83 Å and 2/3 at 4.00 Å)", "energy_meV_per_magnetic_atom": -27}, {"order": "spins opposed in half of the Co–Co pairs at 2.83 Å and half at 4.00 Å", "energy_meV_per_magnetic_atom": -26}, {"order": "spins opposed in 1/3 of the Co–Co pairs at 2.83 Å and 2/3 at 4.00 Å", "energy_meV_per_magnetic_atom": -19.2}, {"order": "spins opposed in half of the Co–Co pairs at 2.83 Å and 2/3 at 4.00 Å", "energy_meV_per_magnetic_atom": -16.2}, {"order": "parallel spins", "energy_meV_per_magnetic_atom": 0}, {"order": "spins opposed in all of the Co–Co pairs at 2.83 Å and none at 4.00 Å", "energy_meV_per_magnetic_atom": 11.7}]}, "structure": {"cell": {"a": 3.92, "c": 5.914}, "sites": [["Co", "4d", 0, 0.5, 0.25], ["Cu", "2a", 0, 0, 0], ["Ge", "2b", 0, 0, 0.5]], "relaxed_in": "r²SCAN", "starting_structure": "a calculated one from the Alexandria database"}, "ground_state": {"method": "r²SCAN", "program": "dft", "energy_above_hull_meV_per_atom": 113}, "notes_on_the_results": {"notes": ["By their coarse meshes of k-points, the list's energies can be several meV off.", "The crystal's relaxation began in space group Fm-3m with 4 atoms in the primitive cell, and didn't keep that symmetry.", "Spins are opposed in all of the Co–Co pairs at 2.77 Å and in none at 2.96 Å. The spins form alternating (100) layers, 2.0 Å apart. In the usual cubic axes of the undistorted crystal, they are (110) layers.", "This is the lowest state found from eight collinear starts. The list's distances and energies, per Co, are from rougher runs with fewer k-points, on the structure relaxed from parallel spins. With the two compared states relaxed and with the full k-points, this state lies 43 meV per Co below parallel spins. The list leaves out further states, from −7.5 up."]}}